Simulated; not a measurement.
{"formula": "VMoCr2", "space_group": "F-43m", "property": "optical response and colour of a metal", "method": {"name": "r²SCAN", "program": "dft", "known_error": "In our tests on 21 metals, its reflectance near 633 nm missed the measured one by 4 percentage points in the median, but by 19 to 28 in copper, TiN and AuAl₂, and in an earlier test by 38 in VN."}, "notes": ["The spectrum is that of independent particles, without local fields or spin–orbit coupling. The free electrons' damping isn't calculated, but taken as 0.1 eV. The transitions between bands are smeared by 0.1 eV, and their lifetimes, which would smooth peaks and dips, are left out.", "A reflectance is a flat surface's at normal incidence, and the colour is that of its mirror reflection in daylight. They and ε are means over polarisations. The film is free-standing and has that mean ε, and the sunlight is AM1.5G. The sphere is far smaller than the wavelength, and a value for a range is a mean over photon energy.", "These are the figures of the magnetic order that is given, and can change much with that order. The plasma energy and colour can be far off if the moments are false.", "The lowest plasmon is taken as the first energy at which ε₁ rises through zero with an ε₂ under 2, or under 5 if that zero is sharp. The strongest peak of energy loss can lie far higher. Over 8 eV ε₁ often grazes zero, so the plasmon can be many eV wide, and another zero could have counted. Its energy hasn't been tested against measurement.", "The remaining notes are on the crystal's structure and ground state.", "r²SCAN puts the magnetic metals Cr, Fe and Co too low in energy beside many of their compounds, so one that has been made can seem unstable, most of all where that element is among its competing phases.", "r²SCAN can give a metal moments that are too large, or that the real one lacks, and can choose the wrong order."], "structure": {"cell": {"a": 6.008}, "sites": [["V", "4a", 0, 0, 0], ["Mo", "4c", 0.25, 0.25, 0.25], ["Cr", "4b", 0.5, 0.5, 0.5], ["Cr", "4d", 0.75, 0.75, 0.75]], "relaxed_in": "r²SCAN", "starting_structure": "a calculated one from the Open Quantum Materials Database"}, "values": {"unscreened_plasma_energy_of_free_electrons_eV": 5.26, "lowest_plasmon_eV": 10.56, "interband_onset_eV": null, "reflectance_percent": {"450 nm": 60, "550 nm": 61, "633 nm": 59, "650 nm": 58}, "permittivity_at_633_nm": {"ε1": 17, "ε2": 37}, "interband_ε2": {"0.5 eV": 40, "0.75 eV": 36, "1 eV": 20, "1.25 eV": 16, "1.5 eV": 23, "2 eV": 38, "3 eV": 28, "5 eV": 13}, "colour_CIELAB": {"L*": 82, "a*": 0, "b*": 1, "C*": 1}, "sunlight_absorbed_by_an_opaque_piece_percent": 41, "daylight_through_a_10_nm_film_percent": 11, "absorption_of_a_small_sphere_in_water_um2_per_um3": {"400 to 700 nm": 7.5, "700 to 1350 nm": 4.3}, "mean_interband_ε2_from_800_to_2500_nm": 26}, "ground_state": {"method": "r²SCAN", "program": "dft", "energy_above_hull_meV_per_atom": 121, "magnetic_order": "ferrimagnetic"}, "notes_on_the_results": {"notes": ["The mean ε₁ first rises through zero at 1.12 eV, but with an ε₂ of 19 that is too damped to count as a plasmon. The lowest zero that is sharp, or has little loss, is the plasmon at 10.56 eV.", "Up to 8 eV, the mean ε₂ of the transitions between bands has a local peak of 40 at 2.1 eV. It is already over 1 at 0.3 eV, the lowest energy that is looked at, so no onset is given. A clear window, in which it stays under 1 just above the plasmon, is looked for only where the plasmon lies under 5 eV.", "Between 0.5 and 5 eV, a small sphere of it in water absorbs with its most prominent peak at 1.15 eV, where its cross-section for each volume is 6.1 μm² per μm³ and ε is 1.7 + 19i. By 5 eV that cross-section has risen further, to 29. The sphere's plasmon needs ε₁ near −3.5 and a small ε₂."]}, "run_times": {"this_property": ["r²SCAN single point with independent-particle optics (4 atoms, 16×16×16 k-mesh, 66 bands, k·p interpolation between the k-points, spin-polarised): 2.5 min on 4 vCPUs (Intel Xeon)."]}}